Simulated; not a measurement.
{"formula": "DyNi2Ga3", "space_group": "P6/mmm", "property": "Bader charges", "method": {"name": "r²SCAN, with Bader's analysis of the density", "program": "our DFT code", "known_error": "In our tests on ten compounds of lanthanides with 4f in the core, our DFT code's charge on the lanthanide was 0.03 to 0.08 e higher than VASP's, and no other element's differed by more."}, "notes": ["Sites are numbered by element in the order of the structure's list, and are given only where an element's atoms differ by 0.05 e or more.", "A Bader charge is not an oxidation state: in a salt it's usually smaller, and in an alloy it also counts how the atoms share the space.", "Our own script averages the atoms' charges, and gives any maximum of the density on a bond between two like atoms of a non-metal or metalloid to those atoms.", "Electrons between the atoms, as in an electride, count as an atom's unless the density has a maximum there.", "The remaining notes are on the crystal's structure and ground state.", "Dy is calculated as trivalent, with its 4f electrons held in the core, so their moment and levels are left out. Its PAW file is pslibrary's, regenerated with an added f projector that was set by agreement with VASP."], "values": {"mean_charges_e": {"Dy": 1.58, "Ni": -0.63, "Ga": -0.11}, "charges_of_unlike_sites_e": {"Dy1": 1.54, "Dy2": 1.6}, "mean_basin_volumes_Å3": {"Dy": 16.4, "Ni": 14.4, "Ga": 15.7}}, "structure": {"cell": {"a": 8.911, "c": 4.023}, "sites": [["Dy", "1a", 0, 0, 0], ["Dy", "2d", "1/3", "2/3", 0.5], ["Ni", "6l", 0.1827, 0.3654, 0], ["Ga", "3f", 0.5, 0, 0], ["Ga", "6k", 0.2925, 0, 0.5]], "relaxed_in": "r²SCAN", "starting_structure": "a calculated one from the Materials Project"}, "ground_state": {"method": "r²SCAN", "program": "our DFT code", "energy_above_hull_meV_per_atom": 7, "magnetic_order_without_4f_moments": "none"}, "run_times": {"this_property": ["Our DFT code, r²SCAN single point with Bader charges (18 atoms, 432 k-points): 1.9 min on 4 vCPUs (Intel Xeon)."]}}